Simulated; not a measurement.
{"formula": "Mg2SbS", "space_group": "R-3m", "property": "electric field gradients and quadrupole couplings", "method": {"name": "r²SCAN", "program": "dft", "known_error": "In our tests on 74 crystals, 83 quadrupole couplings of various elements lay typically 10% from the measured ones, and within 25% four times in five, though small ones can be far off."}, "notes": ["The gradients are for atoms at rest. Vzz is the tensor's principal value of largest size. A coupling is the size of eQVzz/h, for the isotope's tabulated quadrupole moment Q (Stone, IAEA, INDC(NDS)-0833, 2021).", "Spin–orbit coupling is left out, which can move the gradients at and beside Sb. In our tests it moved some heavy elements' by next to nothing, and Bi's in Bi₂Se₃ by over half."], "caution": "Some of these results are doubtful; see the notes after them.", "structure": {"cell": {"a": 3.742, "c": 21}, "sites": [["Mg", "6c", 0, 0, 0.2372], ["Sb", "3a", 0, 0, 0], ["S", "3b", 0, 0, 0.5]], "relaxed_in": "r²SCAN", "starting_structure": "a calculated one from the Alexandria database"}, "values": {"sites": {"Mg": {"Vzz_1e21_V_per_m2": -0.54, "asymmetry": 0.0, "isotope": "25Mg", "quadrupole_coupling_size_MHz": 2.61, "highest_NQR_line_MHz": 0.782}, "Sb": {"Vzz_1e21_V_per_m2": -22.3, "asymmetry": 0.0, "Vzz_axis": "along c", "isotope": "121Sb", "quadrupole_coupling_size_MHz": 293, "highest_NQR_line_MHz": 88.0}, "S": {"Vzz_1e21_V_per_m2": -0.48, "asymmetry": 0.0, "isotope": "33S", "quadrupole_coupling_size_MHz": 0.802, "highest_NQR_line_MHz": 0.401}}}, "ground_state": {"method": "r²SCAN", "program": "dft", "energy_above_hull_meV_per_atom": 115, "magnetic_order": "none"}, "notes_on_the_results": {"notes": ["By Löwdin's projections, Sb's p orbital along the axis of Vzz holds 1.68 electrons, and the two across it 1.34 each on average. These counts move charge from anions to cations, so they compare only between sites with like neighbours, and to about 0.03 electron. In our tests such counts followed large changes of a gradient, but not always those of about 10%.", "At Mg and S, a coarser mesh of k-points may change the gradient by up to a quarter, or by 0.04 × 10²¹ V/m² where it is small."]}, "run_times": {"this_property": ["r²SCAN single point with electric field gradients, 2 runs (4 atoms): 10 s (5,324 k-points) and 13 s (13,500 k-points) on 16 vCPUs.", "r²SCAN single point (4 atoms, 2,916 k-points): 16 s on 4 vCPUs (AMD EPYC).", "Together these used 7.2 vCPU-minutes."]}}